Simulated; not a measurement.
{"formula": "CrPa(PO4)2", "space_group": "C2/m", "property": "relaxed structure and formation energy", "method": {"name": "r²SCAN+U (U = 1 eV on Cr)", "program": "dft", "known_error": "On oxides and halides with a U in our tests, it missed measured formation enthalpies by 0.03 eV per atom and volumes by 1% on average."}, "notes": ["A learned potential took the relaxation's first steps, and DFT finished it. No distortion of lower symmetry was looked for, except any that an order of spins or orbitals brings, so the crystal may be unstable against one.", "The values with spin–orbit coupling rest on a further run, with no atom moved and the spins started along c. All the others leave it out. With Pa to Cm we haven't tested the coupling's effect on the formation energy against measurement, and it can differ much between functionals and between programs.", "The hull is built from a list of measured and predicted phases of these elements, in the same method. Most of those were relaxed by a learned potential and then loosely by DFT, which in a few left the potential's cell as it was.", "The energies of the metals with a U, and of O₂, F₂ and Cl₂, each have a shift that is fitted to measured formation enthalpies.", "A label such as O1 counts that element's sites, in the structure's order.", "Through its 6 O, Cr shares edges with 2 Pa, and corners with 6 P. Through its 6 O, Pa shares edges with 2 Cr, and corners with 6 P. Through its 4 O, P shares corners with 3 Cr and 3 Pa.", "Our list of phases has no other structure of this formula, so none was compared.", "Few compounds of Pa have been made, so a missing competing phase is likelier than usual.", "A partly filled 5f shell has several states in r²SCAN, and a calculation can end in one that is up to 0.1 eV per atom above the lowest, with another gap and another ranking of the magnetic orders.", "The moments on protactinium are the spins alone, without the orbital moment, which opposes the spin and is usually as large or larger. The real moments on protactinium, and their order, may be quite different, or they may vanish.", "Protactinium has no stable isotope, so this crystal is radioactive.", "With spin–orbit coupling a gap in r²SCAN+U is usually too narrow, so it needn't be nearer the real one than the gap without.", "r²SCAN+U can choose the wrong magnetic order, or give one to a crystal that really has none.", "With a U, an order of the d orbitals can distort a crystal far more than it really does."], "caution": "Some of these results are doubtful; see the notes after them.", "structure": {"cell": {"a": 10.513, "b": 5.2, "c": 7.255, "beta": 131.6}, "sites": [["Cr", "2a", 0, 0, 0], ["Pa", "2c", 0, 0, 0.5], ["P", "4i", 0.4109, 0, 0.6727], ["O", "4i", 0.2765, 0, 0.6962], ["O", "4i", 0.3409, 0, 0.4112], ["O", "8j", 0.0206, 0.252, 0.8025]], "relaxed_in": "r²SCAN+U (U = 1 eV on Cr)", "before_relaxation": {"source": "a calculated one from the Alexandria database", "space_group": "P-3m1", "cell": {"a": 5.203, "c": 6.54}, "sites": [["Cr", "1a", 0, 0, 0], ["Pa", "1b", 0, 0, 0.5], ["P", "2d", "1/3", "2/3", 0.2841], ["O", "2d", "1/3", "2/3", 0.5191], ["O", "6i", 0.1698, 0.8302, 0.2121]]}}, "values": {"formation_energy_eV_per_atom": -2.76, "energy_above_hull_meV_per_atom": 83, "band_gap_eV": 0.95, "gap_is_direct": false, "least_direct_gap_eV": 1.01, "density_g_per_cm3": 5.3, "volume_Å3_per_atom": 12.36, "magnetic_order": "ferromagnetic", "kind_of_order_is_decided_in_this_method": false, "net_moment_μB_per_formula_unit": 5.0, "formation_energy_with_spin_orbit_eV_per_atom": -2.758, "band_gap_with_spin_orbit_eV": 0.84, "dimensions_of_bonding": 3, "is_polar": false, "nearest_neighbours_Å": {"P–O": 1.51, "Cr–O": 2.06, "Pa–O": 2.23}, "neighbours": {"Cr": "6 O (4 at 2.06 and 2 at 2.75 Å) [CrO₄ square, angles 79 to 101°; 4 more O at 3.20 Å]", "Pa": "6 O (2 at 2.23 and 4 at 2.44 Å) [4 more O at 2.92 Å]", "P": "4 O (1 at 1.51, 1 at 1.53 and 2 at 1.56 Å)", "O1": "1 P at 1.53 Å and 1 Pa at 2.23 Å", "O2": "1 P at 1.51 Å and 1 Cr at 2.75 Å (P–O–Cr 124°)", "O3": "1 P at 1.56 Å, 1 Cr at 2.06 Å (P–O–Cr 125°) and 1 Pa at 2.44 Å"}, "shortest_distances_of_other_pairs_Å": {"Cr–Pa": 3.63}, "lowest_mixture_of_other_formulas": [{"formula": "PaO(PO4)", "space_group": "C2/c", "share_of_atoms": 0.583, "formation_energy_eV_per_atom": -3.264, "structure_is_from": "Alexandria"}, {"formula": "CrPO4", "space_group": "Imma", "share_of_atoms": 0.3, "formation_energy_eV_per_atom": -2.47, "structure_is_from": "the Materials Project"}, {"formula": "Cr2O3", "space_group": "R-3c", "share_of_atoms": 0.083, "formation_energy_eV_per_atom": -2.375, "structure_is_from": "the Materials Project"}, {"formula": "P", "share_of_atoms": 0.033}], "energy_above_that_mixture_meV_per_atom": 83}, "notes_on_the_results": {"notes": ["Another state ties with parallel spins, which are shown by convention.", "The crystal's relaxation moved far from the starting structure.", "The crystal's relaxation began in space group P-3m1 with 12 atoms in the primitive cell, and didn't keep that symmetry.", "The formation energy is relative to Cr's fitted energy, tetragonal Pa, black P (measured enthalpies usually start from red P or else from white P, which lies higher) and O₂'s fitted energy.", "The magnetic order is undecided, since the lowest states are too close to rank with confidence.", "The gap depends on the order: in r²SCAN+U and on the same k-points, another state, with opposed spins and no net moment, has a gap that is 0.09 eV wider.", "Occupations of the d shells' natural orbitals, out of 1 for each spin, with U = 1 eV on Cr: Cr, majority 0.99 × 2, 0.98, 0.96, 0.21 and minority 0.15, 0.06, 0.04, 0.03 × 2.", "The electrons with a U may settle in several states, and this is the lowest that a search found in this cell. The orbitals with a U have less symmetry than the starting structure, and the atoms were free to follow.", "The band gap is indirect, from the zone-boundary point k = (0.5, 0.5, −0.5) to the zone-boundary point k = (0, 0, 0.5). Both edges of the gap belong to the majority spin. The least direct gap within one spin lies at the zone-boundary point k = (0.5, 0.5, −0.5). r²SCAN puts the filled 5f levels of protactinium too high and the empty ones too low, so the real gap may be much wider than r²SCAN's, as it was by 1.5 to 2 eV in our tests of three dioxides. Here k is in the reciprocal axes of the conventional cell."]}, "run_times": {"relaxation_and_ground_state": ["The learned potential PET-OMat, first guess at the structure, which DFT may not use (12 atoms): 9 s on 4 vCPUs (Intel Xeon).", "r²SCAN+U single point, 20 runs (12 atoms, spin-polarised): from 31 s (72 k-points) to 4.2 min (144 k-points, light settings) on 4 vCPUs (Intel Xeon), summing to 31 min.", "r²SCAN+U single point, 15 runs (spin-polarised): from 21 s (24 atoms, 144 k-points, light settings) to 5.9 min (48 atoms, 36 k-points, light settings) on 16 vCPUs (Intel Xeon), summing to 32 min.", "r²SCAN+U search for the lowest filling of the orbitals, 3 runs (12 atoms, 18 k-points, spin-polarised, light settings): 48 s to 3.3 min each on 4 vCPUs (Intel Xeon), summing to 6.1 min.", "r²SCAN+U relaxation, 4 runs (12 atoms, spin-polarised): from 34 s (135 k-points, 2 steps) to 9.5 min (120 k-points, 38 steps) on 16 vCPUs (Intel Xeon), summing to 16 min.", "r²SCAN+U single point with band energies, 2 runs (12 atoms, 288 k-points, spin-polarised): 53 s (bands at 220 k-points) and 58 s (bands at 20 k-points) on 16 vCPUs (Intel Xeon).", "r²SCAN+U single point with band energies (12 atoms, 100 k-points, bands at 17 k-points, spin-polarised): 1.7 min on 4 vCPUs (Intel Xeon).", "r²SCAN+U+SOC single point with band energies, 2 runs (12 atoms, 100 k-points): 78 s (bands at 17 k-points) and 4.9 min (with a search for the band edges over many further k-points) on 16 vCPUs (Intel Xeon).", "Together these used 17 vCPU-hours."]}}